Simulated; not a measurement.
{"formula": "MgIrP", "space_group": "P2_1/c", "property": "band gap", "method": {"name": "HSE06, without phonons or spin–orbit coupling, but for the values that name the coupling", "program": "dft", "known_error": "In our tests HSE06 closed several narrow gaps, of up to 0.3 eV, and an optical one of 0.75 eV. A zero can also be false where the real crystal has a lower symmetry."}, "structure": {"cell": {"a": 5.334, "b": 5.172, "c": 7.51, "beta": 116.39}, "sites": [["Mg", "4e", 0.2108, 0.1106, 0.3839], ["Ir", "4e", 0.3741, 0.6184, 0.3064], ["P", "4e", 0.2055, 0.6134, 0.5372]], "relaxed_in": "r²SCAN", "starting_structure": "a calculated one from the Open Quantum Materials Database"}, "values": {"band_gap_eV": 0.0, "band_gap_with_spin_orbit_eV": 0.0}, "ground_state": {"method": "r²SCAN", "program": "dft", "energy_above_hull_meV_per_atom": 27, "band_gap_eV": 0.0, "band_gap_with_spin_orbit_eV": 0.0, "magnetic_order": "none"}, "notes_on_the_results": {"notes": ["The valence and conduction bands overlap, by at least 0.57 eV.", "When HSE06 is made self-consistent with spin–orbit coupling, any gap is still under 0.05 eV."]}, "run_times": {"this_property": ["HSE06 single point with band energies (12 atoms, 80 k-points, bands at 11 k-points): 30 s on 16 vCPUs (AMD EPYC).", "HSE06+SOC single point with band energies (12 atoms, 80 k-points, bands at 3 k-points): 2.3 min on 32 vCPUs (AMD EPYC).", "Together these used 82 vCPU-minutes."]}}